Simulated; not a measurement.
{"formula": "PbCrO4", "space_group": "P2_1/c", "property": "each d shell's own U and V, and the gap and moments with them", "method": {"name": "linear response for U and V in r²SCAN, starting from the crystal as relaxed in r²SCAN", "program": "dft", "settings": {"element": "Cr"}, "run_in": "r²SCAN+U+V", "as_run": ["The DFT code calculated U and V by linear response in r²SCAN, without spin and with no atom moved, and repeated that until they were self-consistent."], "by_quantity": ["band gap: r²SCAN with its own U and V"], "in_general": "U, the repulsion within a d shell, and V, that with the ligands' p shells, come from their occupations' response to shifted levels, self-consistently in r²SCAN, on the ground state's structure and magnetic order. A U belongs to its functional and orbitals, here the 2+ ions'. Gaps missed measured ones by 0.4 eV on average in chlorides, bromides and chalcogenides, and 1 in oxides. MnF₂'s is over 3 eV too narrow. The DFT code calculates the states, their responses and each U and V. Our own scripts take means, gaps and orbitals' shares from its outputs, and the middle of any V that it gives only as a range.", "caveats": ["U and V are calculated, but the orbitals on which they act were chosen here partly for giving gaps nearer to some measured ones, perhaps including this crystal's."]}, "notes": ["The DFT code calculated U and V by linear response in r²SCAN, without spin and with no atom moved, and repeated that until they were self-consistent."], "structure": {"cell": {"a": 6.805, "b": 7.437, "c": 8.741, "beta": 127.18}, "sites": [["Pb", "4e", 0.1803, 0.1406, 0.2825], ["Cr", "4e", 0.3206, 0.6649, 0.2013], ["O", "4e", 0.1437, 0.6556, 0.6267], ["O", "4e", 0.1936, 0.509, 0.2486], ["O", "4e", 0.3472, 0.5995, 0.0333], ["O", "4e", 0.3983, 0.2113, 0.1125]], "relaxed_in": "r²SCAN", "starting_structure": "a measured one from the Crystallography Open Database"}, "values": {"mean_U_by_linear_response_in_r²SCAN_in_eV": 7.22, "mean_V_to_the_ligands_by_linear_response_in_r²SCAN_in_eV": 1.45, "band_gap_by_r²SCAN+U+V_in_eV": 2.92, "band_gap_by_r²SCAN+U_with_its_own_U_and_no_V_in_eV": 2.42, "largest_moment_of_an_atom_by_r²SCAN+U+V_in_μB": 0}, "notes_on_the_results": {"notes": ["U: Cr 7.22 eV. V: Cr–O 1.41 eV at 1.63 Å and 1.43 eV at 1.66 Å, with 1.47 eV at lengths between.", "Raising the d levels of one Cr atom drives electrons out of its shell at 0.512 per eV with the potential held, and at 0.116 once the other electrons have responded. U is roughly the difference of those two rates' reciprocals.", "Occupations of the natural d orbitals, out of 1: Cr, 4.05 electrons, 0.44 × 3, 0.36 × 2 of each spin.", "Band gap: U and V give 2.92 eV, the same U alone gives 2.42 eV, and plain r²SCAN gives 2.05 eV.", "Within 0.3 eV of the k-mesh's band edges, the valence band is 74% O p and 25% other orbitals, and the conduction band 65% Cr d, 13% O p and 21% other orbitals. Here d is counted on the 2+ ions' orbitals, and the other orbitals are all the rest, such as s bands and the other cations' empty shells."]}, "run_times": {"this_calculation": ["r²SCAN+U+V self-consistent Hubbard parameters by DFPT with ground states and bands (24 atoms, 4 k-points, 6-point q-mesh): 8.1 min on 16 vCPUs (AMD EPYC)."]}}